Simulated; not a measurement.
{"material": "amorphous SiO₂/largely crystalline HfO₂ with an oxide layer of 75% V and 25% Dy", "family": "dipole layers between amorphous silica and largely crystalline hafnia", "design": {"dopant": "V", "codopant": "Dy", "share": 25}, "added_cations_1e14_per_cm2": {"Dy": 1.81, "V": 5.44}, "method": "Learned potentials made this structure. NEP89 quenched the two films, and PET-MAD relaxed them, and then, with every mass set to 25 u, melted the middle of the stack at 5000 K, held it at 3200 K for 4.5 ps, cooled it to 1400 K in 9 ps and then to 100 K, and relaxed it. r²SCAN in our DFT code at 500 eV (PAW, Γ point, dipole correction) then relaxed it for up to 12 steps, towards 0.12 eV/Å. Atoms tagged 0 stayed where the potentials put them, and those tagged 2 moved as one body. The undoped stacks' and crystalline oxides' values were calculated beforehand in our DFT code, with the same PAW files. A threshold shift is the vacuum step of a blank, which is the same stack with a layer of HfO₂, less this stack's. The learned potential is poor for open 4f shells, so it melted Y in place of Dy, and only the DFT relaxation tells the two apart. There Dy is trivalent, with its 4f electrons held in the core, so their levels are left out of the gap.", "check_against_measurements": "This method missed its check: for six elements, differences between mean shifts were 0.32 V off, where 0.25 was allowed and predicting no change gives 0.44. That supports a large change's direction, and not its size. The other quantities are unchecked. Measured with Dy alone, in other stacks: about −0.25 V from a 1 nm cap, of which an unknown share reached the interface (Van Elshocht et al., Journal of Vacuum Science and Technology B 27, 209, 2009). No measured shift was compared for V.", "limits": "There is no silicon channel, gate metal or fixed charge, and the layer was put at the interface by hand. The potentials have no explicit long-range electrostatics. PET-MAD's energies favour large dipoles more than r²SCAN's do, so it probably exaggerates differences between layers. The slab's free faces can set its gap. The melt's height is fixed by an assumed volume for each oxide, which the added thickness mostly repeats.", "note": "This is one small glass. Its step scatters from glass to glass by 0.6 to 1.2 V, depending on the layer, so only the mean of many is a prediction. A state's shares are as our DFT code divides it among the atoms, and another division would give other shares.", "caution": "Some of these results are doubtful; see the notes after them.", "zero_of_the_shifts": "The blank only adds HfO₂ to HfO₂, which should shift nothing, yet its vacuum step lies 0.26 ± 0.05 V from that of the stack with no layer, for an unknown cause. So the zero of these shifts is unsure by about that much, and those from the blank were mostly more negative than the measured ones. This layer's mean shift is negative from the blank and positive from the stack with no layer, so the calculation doesn't show which way it moves a threshold.", "threshold_shift_of_all_cells_V": {"mean": -0.246, "standard_error": 0.07, "cells": 124, "mean_from_the_stack_with_no_layer": 0.017}, "r2SCAN": {"vacuum_step_hafnia_less_silica_eV": -0.82, "slab_gap_eV": 1.181, "highest_filled_state_shares": {"O": 0.95, "Si": 0.0, "Hf": 0.05, "V": 0.0, "Dy": 0.0}, "lowest_empty_state_shares": {"O": 0.23, "Si": 0.0, "Hf": 0.03, "V": 0.74, "Dy": 0.0}, "threshold_shift_V": -0.546, "largest_force_left_eV_per_angstrom": 0.222, "dopants": {"Dy": {"effective_coordination_number": 4.87, "oxygen_bond_angstrom": 2.243, "share_of_its_oxygens_on_Si": 0.36, "share_of_its_oxygens_on_Hf": 0.45}, "V": {"effective_coordination_number": 4.2, "oxygen_bond_angstrom": 1.743, "share_of_its_oxygens_on_Si": 0.08, "share_of_its_oxygens_on_Hf": 0.76}}, "Si_O_Si_bridges": 42, "oxygens_on_one_Si": 12, "O_O_bonds": 0}, "structure_from_the_learned_potentials": {"cell_angstrom": [10.5, 10.5, 30.0], "elements": "O O O O O Si Si O Si Si Si Si O O O O O O Si O O O Si O Si Si O Si Si O O O O O O Si O O O O Si O O O O Si Si Si O O O Si Si Si O O O O O O O Si O O O Si O O Si Si O O Hf O O O Hf Hf O O O O Hf O O Hf O O Hf O Hf O O O Hf O O O O O Hf Hf O O O O O O O Hf O O O O O O O Hf Hf Hf Hf O O O O O Hf O O Hf Hf O O Hf Hf O O Hf Hf O Hf Hf O O O V O O O O O O Dy O O O O O V V O V Dy V O O O O V O", "tags": "00011101110100101100001110110011101000110001010010101100001001111000111112211211212111211122221112222112222221121112112221112222221211211211122111111111111111111111111111", "positions_angstrom": [[0.65, 7.372, 8.723], [7.923, 1.244, 8.952], [8.606, 9.774, 5.939], [0.084, 5.233, 15.015], [3.284, 8.497, 13.323], [7.991, 6.583, 10.05], [7.054, 9.508, 6.382], [6.668, 6.358, 10.998], [8.187, 2.832, 9.303], [5.47, 5.473, 11.711], [3.577, 5.791, 7.314], [4.524, 9.472, 13.768], [9.646, 9.429, 8.247], [1.666, 3.479, 5.387], [8.868, 7.964, 10.241], [0.365, 2.667, 7.485], [9.709, 4.35, 12.476], [2.64, 6.824, 11.197], [6.63, 6.561, 7.117], [2.725, 1.775, 7.009], [2.504, 6.864, 6.715], [7.392, 6.573, 8.562], [1.431, 1.305, 17.309], [0.614, 1.12, 11.542], [6.434, 2.821, 11.652], [6.426, 0.661, 8.689], [5.522, 0.314, 9.952], [10.137, 4.375, 10.908], [10.016, 9.482, 6.679], [9.395, 3.806, 5.614], [9.575, 3.017, 10.142], [9.166, 5.49, 10.22], [5.105, 10.112, 12.406], [0.58, 0.2, 6.496], [4.958, 2.117, 11.663], [1.262, 1.297, 7.498], [8.175, 3.65, 7.927], [7.003, 2.709, 5.688], [6.859, 3.301, 10.133], [2.939, 1.91, 17.171], [0.353, 3.848, 6.338], [1.536, 0.612, 8.927], [5.041, 6.431, 7.406], [3.037, 0.251, 10.961], [3.737, 4.37, 6.568], [3.188, 6.999, 12.731], [5.783, 1.675, 5.997], [3.136, 2.977, 6.003], [7.516, 1.096, 16.995], [4.432, 2.27, 5.27], [4.093, 10.486, 14.903], [7.929, 3.869, 6.341], [2.709, 5.409, 10.353], [1.469, 0.254, 10.515], [6.676, 9.743, 7.955], [6.801, 7.912, 6.212], [5.627, 1.62, 7.632], [6.175, 0.134, 5.556], [4.216, 4.858, 10.822], [0.434, 5.36, 6.955], [0.163, 8.031, 6.262], [10.206, 8.493, 9.453], [0.621, 9.31, 10.526], [6.258, 4.244, 12.461], [8.214, 9.18, 12.925], [0.928, 6.899, 7.168], [2.892, 5.455, 8.745], [7.207, 5.324, 6.23], [4.592, 0.591, 11.24], [1.384, 6.17, 15.078], [1.264, 4.631, 10.654], [2.148, 6.178, 13.652], [1.687, 4.995, 20.641], [1.528, 0.126, 22.717], [10.272, 8.231, 24.727], [7.753, 9.177, 19.896], [10.343, 9.286, 15.887], [3.276, 1.542, 23.2], [8.979, 6.206, 18.824], [10.258, 1.337, 21.034], [6.777, 0.173, 24.672], [3.429, 8.325, 17.47], [10.274, 6.791, 23.204], [1.528, 1.07, 18.971], [1.38, 6.494, 19.297], [8.494, 5.122, 20.63], [5.024, 7.906, 22.913], [8.559, 3.516, 19.114], [10.318, 2.565, 19.364], [6.608, 3.86, 20.79], [5.025, 9.379, 24.302], [8.536, 5.377, 22.718], [3.275, 0.173, 24.673], [8.522, 7.903, 22.916], [1.601, 10.409, 20.668], [1.326, 8.984, 19.14], [7.634, 1.902, 12.157], [6.771, 8.232, 24.73], [5.024, 2.657, 22.91], [6.776, 5.422, 24.672], [5.025, 4.128, 24.301], [2.964, 7.841, 19.519], [8.005, 6.677, 13.889], [10.278, 5.422, 24.677], [3.275, 5.424, 24.675], [3.276, 8.233, 24.728], [8.536, 0.126, 22.718], [1.527, 5.376, 22.718], [10.277, 0.171, 24.675], [8.883, 4.854, 14.235], [0.09, 2.195, 17.316], [8.525, 2.654, 22.915], [3.024, 1.423, 20.978], [9.516, 0.466, 14.679], [1.567, 3.599, 19.17], [1.524, 7.904, 22.917], [6.494, 5.121, 18.601], [5.194, 5.405, 20.505], [3.273, 6.793, 23.202], [6.772, 6.793, 23.204], [1.525, 9.378, 24.303], [3.332, 6.469, 21.025], [3.954, 4.587, 18.263], [2.428, 5.522, 16.15], [5.03, 0.13, 22.717], [10.277, 2.981, 24.725], [8.525, 9.377, 24.302], [6.773, 2.983, 24.726], [1.528, 2.654, 22.913], [1.527, 4.127, 24.302], [7.683, 9.662, 17.848], [3.277, 2.982, 24.727], [10.079, 9.392, 20.841], [6.959, 2.361, 19.529], [6.774, 1.544, 23.202], [10.012, 6.65, 21.112], [8.619, 0.835, 19.151], [8.528, 4.128, 24.302], [10.255, 7.791, 19.482], [5.679, 9.626, 17.361], [3.307, 2.514, 19.33], [10.276, 1.541, 23.201], [5.026, 5.378, 22.716], [7.114, 1.131, 21.075], [0.815, 7.672, 15.413], [8.12, 1.416, 15.35], [5.804, 8.532, 14.296], [1.263, 10.472, 16.433], [6.853, 6.428, 21.078], [8.217, 8.975, 15.627], [4.709, 3.645, 15.873], [6.723, 1.064, 14.598], [4.951, 1.276, 16.342], [10.304, 4.116, 20.823], [5.033, 6.458, 16.437], [7.09, 7.644, 17.594], [3.58, 4.02, 20.686], [5.217, 1.996, 18.648], [5.032, 7.894, 17.491], [7.522, 8.306, 14.145], [4.708, 6.402, 12.798], [7.618, 5.987, 17.704], [9.237, 0.612, 12.371], [8.59, 10.434, 20.743], [7.999, 5.334, 16.233], [3.175, 9.221, 20.826], [9.594, 8.912, 17.723], [4.954, 7.246, 19.106], [4.042, 4.952, 16.641], [8.427, 3.03, 14.95]]}, "structure_after_r2SCAN": {"cell_angstrom": [10.5, 10.5, 30.0], "elements": "O O O O O Si Si O Si Si Si Si O O O O O O Si O O O Si O Si Si O Si Si O O O O O O Si O O O O Si O O O O Si Si Si O O O Si Si Si O O O O O O O Si O O O Si O O Si Si O O Hf O O O Hf Hf O O O O Hf O O Hf O O Hf O Hf O O O Hf O O O O O Hf Hf O O O O O O O Hf O O O O O O O Hf Hf Hf Hf O O O O O Hf O O Hf Hf O O Hf Hf O O Hf Hf O Hf Hf O O O V O O O O O O Dy O O O O O V V O V Dy V O O O O V O", "tags": "00011101110100101100001110110011101000110001010010101100001001111000111112211211212111211122221112222112222221121112112221112222221211211211122111111111111111111111111111", "positions_angstrom": [[0.65, 7.372, 8.723], [7.923, 1.244, 8.952], [8.606, 9.774, 5.939], [0.262, 5.01, 15.018], [3.331, 8.392, 13.36], [8.025, 6.55, 10.034], [7.054, 9.508, 6.382], [6.732, 6.279, 11.0], [8.191, 2.826, 9.299], [5.522, 5.402, 11.688], [3.577, 5.791, 7.314], [4.599, 9.356, 13.763], [9.646, 9.429, 8.247], [1.666, 3.479, 5.387], [8.881, 7.942, 10.237], [0.365, 2.667, 7.485], [9.761, 4.327, 12.441], [2.705, 6.807, 11.17], [6.63, 6.561, 7.117], [2.725, 1.775, 7.009], [2.504, 6.864, 6.715], [7.392, 6.573, 8.562], [1.633, 0.927, 17.239], [0.646, 1.144, 11.53], [6.464, 2.749, 11.665], [6.426, 0.661, 8.689], [5.528, 0.301, 9.949], [10.176, 4.351, 10.877], [10.016, 9.482, 6.679], [9.395, 3.806, 5.614], [9.591, 3.004, 10.115], [9.217, 5.473, 10.18], [5.121, 9.99, 12.37], [0.58, 0.2, 6.496], [4.994, 2.032, 11.723], [1.262, 1.297, 7.498], [8.175, 3.65, 7.927], [7.003, 2.709, 5.688], [6.862, 3.264, 10.147], [3.143, 1.527, 17.183], [0.353, 3.848, 6.338], [1.536, 0.612, 8.927], [5.041, 6.431, 7.406], [3.05, 0.21, 10.961], [3.737, 4.37, 6.568], [3.264, 6.92, 12.706], [5.783, 1.675, 5.997], [3.136, 2.977, 6.003], [7.731, 0.98, 16.968], [4.432, 2.27, 5.27], [4.25, 10.381, 14.909], [7.929, 3.869, 6.341], [2.745, 5.38, 10.348], [1.484, 0.258, 10.511], [6.676, 9.743, 7.955], [6.801, 7.912, 6.212], [5.627, 1.62, 7.632], [6.175, 0.134, 5.556], [4.247, 4.808, 10.807], [0.434, 5.36, 6.955], [0.163, 8.031, 6.262], [10.205, 8.491, 9.449], [0.591, 9.331, 10.534], [6.267, 4.168, 12.47], [8.252, 9.076, 12.871], [0.928, 6.899, 7.168], [2.892, 5.455, 8.745], [7.207, 5.324, 6.23], [4.609, 0.523, 11.253], [1.522, 6.005, 14.99], [1.302, 4.605, 10.641], [2.276, 5.978, 13.566], [1.899, 4.54, 20.531], [1.709, -0.369, 22.632], [10.453, 7.736, 24.642], [8.22, 8.727, 19.728], [10.483, 9.094, 15.73], [3.456, 1.048, 23.116], [9.068, 5.858, 18.715], [10.357, 0.871, 20.942], [6.958, -0.322, 24.587], [3.604, 8.087, 17.38], [10.454, 6.296, 23.119], [1.656, 0.587, 18.889], [1.455, 6.027, 19.255], [8.669, 4.713, 20.534], [5.205, 7.411, 22.828], [8.735, 3.136, 19.023], [10.487, 2.155, 19.266], [6.801, 3.412, 20.703], [5.206, 8.884, 24.217], [8.717, 4.882, 22.633], [3.456, -0.322, 24.588], [8.702, 7.408, 22.831], [1.81, 9.856, 20.579], [1.463, 8.489, 19.018], [7.68, 1.833, 12.136], [6.952, 7.737, 24.645], [5.205, 2.162, 22.825], [6.957, 4.927, 24.588], [5.206, 3.634, 24.216], [3.099, 7.304, 19.321], [8.17, 6.593, 13.912], [10.458, 4.927, 24.592], [3.456, 4.929, 24.59], [3.456, 7.738, 24.643], [8.717, -0.369, 22.633], [1.708, 4.881, 22.633], [10.458, -0.324, 24.59], [9.03, 4.748, 14.25], [0.302, 1.836, 17.229], [8.706, 2.159, 22.83], [3.211, 0.869, 20.915], [9.652, 0.324, 14.571], [1.803, 3.119, 19.099], [1.705, 7.409, 22.832], [6.595, 4.833, 18.545], [5.358, 4.947, 20.432], [3.454, 6.298, 23.117], [6.953, 6.298, 23.119], [1.706, 8.884, 24.218], [3.524, 5.99, 20.929], [4.01, 5.023, 18.426], [2.606, 5.529, 16.106], [5.21, -0.365, 22.632], [10.458, 2.487, 24.64], [8.706, 8.882, 24.218], [6.954, 2.488, 24.641], [1.709, 2.159, 22.828], [1.708, 3.633, 24.217], [7.959, 9.426, 17.758], [3.458, 2.487, 24.642], [10.343, 8.939, 20.875], [7.168, 1.945, 19.442], [6.955, 1.049, 23.117], [10.119, 6.225, 21.018], [8.854, 0.458, 19.047], [8.709, 3.633, 24.217], [10.326, 7.427, 19.425], [5.913, 9.534, 17.387], [3.48, 1.968, 19.321], [10.457, 1.046, 23.116], [5.207, 4.884, 22.631], [7.33, 0.636, 20.955], [0.898, 7.493, 15.193], [8.292, 1.278, 15.315], [5.883, 8.402, 14.258], [1.476, 10.171, 16.264], [7.024, 5.972, 20.993], [8.299, 8.928, 15.559], [4.779, 3.564, 16.176], [6.86, 0.977, 14.586], [5.179, 1.167, 16.316], [10.506, 3.676, 20.708], [5.322, 6.306, 16.449], [7.303, 7.448, 17.502], [3.823, 3.513, 20.552], [5.396, 1.746, 18.596], [5.248, 7.853, 17.502], [7.602, 8.202, 14.111], [4.792, 6.363, 12.759], [7.677, 5.751, 17.635], [9.284, 0.516, 12.322], [8.896, 10.056, 20.698], [8.095, 5.095, 16.167], [3.318, 8.653, 20.69], [9.828, 8.634, 17.538], [5.238, 7.291, 19.087], [4.177, 5.002, 16.74], [8.635, 2.871, 14.886]]}, "notes_on_the_results": {"known_limit": "Where our DFT code holds a lanthanide's 4f shell in the core, it uses pslibrary's PAW files with an added f projector. That projector was set by agreement with VASP, so a repeat in VASP isn't wholly independent. "}, "run_times": ["melt and quench of 2 cells with the learned potential PET-MAD, 64 runs (170 atoms): 2,067 to 5,485 s each on 4 vCPUs (AMD EPYC, Intel Xeon).", "r²SCAN relaxation in our DFT code, 127 runs (170 atoms): 118 to 1,572 s each on 16 vCPUs (AMD EPYC, Intel Xeon).", "HSE06 single point in our DFT code, 4 runs (170 atoms): 917 to 1,765 s each on 16 vCPUs (AMD EPYC, Intel Xeon)."]}